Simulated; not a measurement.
{"material": "YRh on O-terminated diamond(001)", "family": "contacts to diamond", "design": {"semiconductor": "diamond", "face": "(001)", "contact": "YRh", "termination": "O"}, "name": "YRh on O-terminated diamond(001)", "semiconductor": "diamond", "semiconductor_face": "(001)", "contact": "YRh", "contact_structure": "relaxed from COD 2310893", "contact_space_group": "Pm-3m", "spin": "none, so any magnetic order is left out", "terminating_element": "O", "segregated_element": null, "method": "Periodic cells of alternating semiconductor and contact, each with two interfaces and its own orientation of the contact, which takes the strain. The learned potential PET-MAD chose each cell's endings and arrangement. Our DFT code then relaxed all but the semiconductor's middle in r²SCAN (PAW, 480 eV). A barrier joins r²SCAN's Fermi level to the bulk's HSE06 band edges through the electrostatic potential in that middle, with spin–orbit coupling in the valence edge. It and the interface energy are means of the cell's two interfaces. The interface energy is against the bulk semiconductor and the strained contact, whose strain energy is the learned potential's, at the chemical potentials given, which are in the middle of any range that is left free, and against the pure element for any added atoms. That with no reservoir has each cell at the potentials that favour it least, of those that the two crystals allow. A relaxation has settled once its forces are under 0.12 eV/Å and the next step promises under 0.03 eV, or once they are under 0.35 eV/Å and two steps have gained under 0.03 eV.", "check_against_measurements": {"summary": "This method failed its comparison with measurements on such contacts. Against published hole barriers of 38 contacts on bare or terminated diamond, it was 0.62 eV off (root mean square), and 0.31 eV too high on average. The difference between two contacts or terminations was 0.66 eV off, which ties with the 0.67 eV of predicting none. Compounds and interface energies are unchecked. That comparison came before terminated faces were made to keep their order, and a rerun of most of those cases was no better. The calculated gap is 5.30 eV, against a measured 5.47 (as quoted by Baumann and Nemanich, Journal of Applied Physics 83, 2072, 1998). So these values are this method's, and aren't known to be a real contact's.", "properties": {}}, "notes": ["with one cell, the barrier is that of the arrangement found, and another search could give a different one", "the interface energy includes the added atoms' binding, against their own gas or crystal, so it can be negative", "every interface is clean and at 0 K; the search lets the outer 3 to 4 Å of each crystal mix, which for a reactive metal can take up most or all of the contact, as that may be only 11 Å thick", "the search is short and can miss the lowest arrangement, and the barriers have no image lowering or band bending", "the k-mesh is shifted to leave out the zone's centre, so states at a band's very edge aren't sampled; a negative barrier means that the Fermi level lies in the band, and its size is rough", "VASP supplied the band edges' small steps from the k-mesh to the true extrema, and the spin–orbit shift", "each face has one terminating atom for each of its outer atoms, and the search favoured arrangements that keep that layer on it under the contact"], "caution": "Some of these results are doubtful; see the notes after them.", "electron_barrier_eV": 4.79, "hole_barrier_eV": 0.51, "hse06_band_gap_eV": 5.3, "interface_energy_J_per_m2": -6.23, "interface_energy_with_no_reservoir_J_per_m2": -5.67, "values_are": "means over the cells", "cells_without_a_result": 0, "barrier_standard_error_eV": 0.52, "barrier_standard_error_is": "from the 0.52 eV by which such a contact's cells usually scatter", "chemical_potentials_against_the_elements_eV": {"C": 0.0, "Y": -0.89, "Rh": -0.89}, "cells": [{"contact_face": "(100)", "contact_strains_percent": [4.2, 4.2], "area_angstrom2": 25.4, "formula": "C88O8Rh8Y10", "electron_barrier_eV": 4.79, "hole_barrier_eV": 0.51, "interface_energy_J_per_m2": -6.23, "k_mesh": [6, 6, 1], "largest_force_eV_per_angstrom": 0.276, "relaxation_settled": true, "thickest_mixed_layer_angstrom": 0.0, "contact_atoms": 18, "contact_atoms_over_3.6_angstrom_from_the_semiconductors": 14, "structure_from_the_learned_potential": {"lattice_angstrom": [[5.035, 0.0, 0.0], [0.0, 5.035, 0.0], [2.526, 1.272, 37.497]], "species": ["Rh", "Rh", "Y", "Y", "O", "O", "O", "O", "C", "C", "C", "C", "C", "C", "C", "C", "C", "C", "C", "C", "C", "C", "C", "C", "C", "C", "C", "C", "C", "C", "C", "C", "C", "C", "C", "C", "C", "C", "C", "C", "C", "C", "C", "C", "C", "C", "C", "C", "C", "C", "C", "C", "C", "C", "C", "C", "C", "C", "C", "C", "C", "C", "C", "C", "C", "C", "C", "C", "C", "C", "C", "C", "C", "C", "C", "C", "C", "C", "C", "C", "C", "C", "C", "C", "C", "C", "C", "C", "C", "C", "C", "C", "C", "C", "C", "C", "O", "O", "O", "O", "Y", "Y", "Rh", "Rh", "Y", "Y", "Rh", "Rh", "Y", "Y", "Rh", "Rh", "Y", "Y"], "cartesian_positions_angstrom": [[0.002, 2.517, -13.513], [2.52, -0.002, -13.499], [5.04, 0.001, -11.474], [2.522, 2.519, -11.329], [1.237, 1.251, -10.136], [3.804, 3.786, -10.138], [3.811, 1.253, -10.138], [1.239, 3.788, -10.138], [0.839, 1.268, -8.836], [4.21, 3.772, -8.839], [0.841, 3.773, -8.837], [4.213, 1.259, -8.837], [1.185, 2.52, -8.007], [3.872, -0.002, -8.006], [3.865, 2.514, -8.009], [1.182, 0.003, -8.008], [2.528, -0.004, -7.197], [2.524, 2.526, -7.195], [5.043, 2.52, -7.033], [5.045, 0.007, -7.028], [2.526, 3.779, -6.264], [2.526, 1.263, -6.276], [5.044, 1.265, -6.171], [0.004, 3.78, -6.17], [3.772, 1.258, -5.336], [1.278, 3.774, -5.336], [1.28, 1.258, -5.338], [3.77, 3.772, -5.331], [1.27, 5.032, -4.449], [3.765, -0.001, -4.448], [3.764, 2.513, -4.444], [1.27, 2.516, -4.448], [2.518, 2.518, -3.561], [2.518, 0.0, -3.561], [0.0, 2.518, -3.561], [0.0, 0.0, -3.561], [2.518, 3.777, -2.67], [2.518, 1.259, -2.67], [0.0, 3.777, -2.67], [0.0, 1.259, -2.67], [3.777, 1.259, -1.78], [3.777, 3.777, -1.78], [1.259, 1.259, -1.78], [1.259, 3.777, -1.78], [3.777, 2.518, -0.89], [3.777, 5.036, -0.89], [1.259, 2.518, -0.89], [1.259, 5.036, -0.89], [0.0, 0.0, 0.0], [0.0, 2.518, 0.0], [2.518, 0.0, 0.0], [2.518, 2.518, 0.0], [0.0, 1.259, 0.89], [0.0, 3.777, 0.89], [2.518, 1.259, 0.89], [2.518, 3.777, 0.89], [1.259, 3.777, 1.78], [1.259, 1.259, 1.78], [3.777, 3.777, 1.78], [3.777, 1.259, 1.78], [1.259, 0.0, 2.67], [1.259, 2.518, 2.67], [3.777, 0.0, 2.67], [3.777, 2.518, 2.67], [2.518, 2.518, 3.561], [2.518, 0.0, 3.561], [5.036, 2.518, 3.561], [5.036, 0.0, 3.561], [5.028, 1.259, 4.441], [0.001, 3.778, 4.444], [2.516, 1.257, 4.449], [2.514, 3.778, 4.455], [1.242, 1.257, 5.338], [3.785, 1.255, 5.341], [3.789, 3.77, 5.337], [1.244, 3.772, 5.344], [1.239, 2.514, 6.228], [3.782, 2.515, 6.229], [3.786, 5.03, 6.225], [1.239, 5.033, 6.226], [2.508, 2.511, 7.069], [2.511, -0.003, 7.066], [5.031, 2.511, 7.163], [5.031, 5.035, 7.163], [2.51, 3.773, 7.926], [2.512, 1.255, 7.927], [-0.006, 3.773, 8.081], [5.027, 1.255, 8.092], [3.684, 1.25, 8.901], [1.336, 1.247, 8.897], [3.69, 3.77, 8.899], [1.332, 3.762, 8.897], [3.345, 2.514, 9.723], [1.673, 5.02, 9.723], [1.679, 2.508, 9.726], [3.337, 5.024, 9.726], [3.747, 2.497, 11.023], [1.275, 0.002, 11.026], [1.271, 2.49, 11.026], [3.747, -0.0, 11.024], [5.029, 3.767, 12.216], [2.512, 1.25, 12.361], [5.031, 1.253, 14.388], [2.516, 3.771, 14.403], [-0.001, 3.775, 15.81], [2.517, 1.257, 15.842], [2.517, 3.775, 17.561], [-0.001, 1.257, 17.562], [0.002, 3.776, 19.19], [2.519, 1.258, 19.191], [2.521, 3.78, 20.819], [0.003, 1.262, 20.817], [0.01, 3.786, 22.572], [2.528, 1.268, 22.542]]}, "structure_relaxed_in_r2scan": {"lattice_angstrom": [[5.035, 0.0, 0.0], [0.0, 5.035, 0.0], [2.528, 1.27, 37.463]], "species": ["Rh", "Rh", "Y", "Y", "O", "O", "O", "O", "C", "C", "C", "C", "C", "C", "C", "C", "C", "C", "C", "C", "C", "C", "C", "C", "C", "C", "C", "C", "C", "C", "C", "C", "C", "C", "C", "C", "C", "C", "C", "C", "C", "C", "C", "C", "C", "C", "C", "C", "C", "C", "C", "C", "C", "C", "C", "C", "C", "C", "C", "C", "C", "C", "C", "C", "C", "C", "C", "C", "C", "C", "C", "C", "C", "C", "C", "C", "C", "C", "C", "C", "C", "C", "C", "C", "C", "C", "C", "C", "C", "C", "C", "C", "C", "C", "C", "C", "O", "O", "O", "O", "Y", "Y", "Rh", "Rh", "Y", "Y", "Rh", "Rh", "Y", "Y", "Rh", "Rh", "Y", "Y"], "cartesian_positions_angstrom": [[-0.006, 2.515, -13.58], [2.511, -0.003, -13.555], [5.031, 0.0, -11.453], [2.513, 2.518, -11.286], [1.226, 1.251, -10.149], [3.804, 3.78, -10.148], [3.803, 1.255, -10.148], [1.224, 3.783, -10.149], [0.819, 1.26, -8.839], [4.205, 3.776, -8.836], [0.818, 3.772, -8.838], [4.208, 1.26, -8.837], [1.174, 2.516, -8.022], [3.852, 0.002, -8.017], [3.849, 2.517, -8.019], [1.174, -0.001, -8.018], [2.514, -0.004, -7.211], [2.509, 2.522, -7.206], [5.032, 2.514, -7.034], [5.029, -0.002, -7.034], [2.513, 3.778, -6.281], [2.517, 1.257, -6.288], [5.033, 1.255, -6.177], [-0.002, 3.774, -6.176], [3.76, 1.258, -5.339], [1.271, 3.775, -5.333], [1.272, 1.256, -5.341], [3.758, 3.774, -5.338], [1.271, 5.037, -4.449], [3.765, -0.001, -4.452], [3.764, 2.515, -4.45], [1.272, 2.513, -4.451], [2.518, 2.518, -3.561], [2.518, 0.0, -3.561], [0.0, 2.518, -3.561], [0.0, 0.0, -3.561], [2.518, 3.777, -2.67], [2.518, 1.259, -2.67], [0.0, 3.777, -2.67], [0.0, 1.259, -2.67], [3.777, 1.259, -1.78], [3.777, 3.777, -1.78], [1.259, 1.259, -1.78], [1.259, 3.777, -1.78], [3.777, 2.518, -0.89], [3.777, 5.036, -0.89], [1.259, 2.518, -0.89], [1.259, 5.036, -0.89], [0.0, 0.0, 0.0], [0.0, 2.518, 0.0], [2.518, 0.0, 0.0], [2.518, 2.518, 0.0], [0.0, 1.259, 0.89], [0.0, 3.777, 0.89], [2.518, 1.259, 0.89], [2.518, 3.777, 0.89], [1.259, 3.777, 1.78], [1.259, 1.259, 1.78], [3.777, 3.777, 1.78], [3.777, 1.259, 1.78], [1.259, 0.0, 2.67], [1.259, 2.518, 2.67], [3.777, 0.0, 2.67], [3.777, 2.518, 2.67], [2.518, 2.518, 3.561], [2.518, 0.0, 3.561], [5.036, 2.518, 3.561], [5.036, 0.0, 3.561], [5.036, 1.259, 4.446], [0.001, 3.776, 4.446], [2.521, 1.259, 4.458], [2.515, 3.776, 4.455], [1.246, 1.262, 5.341], [3.792, 1.261, 5.346], [3.789, 3.776, 5.338], [1.245, 3.772, 5.343], [1.247, 2.516, 6.237], [3.789, 2.521, 6.234], [3.788, 5.033, 6.228], [1.248, 5.035, 6.226], [2.519, 2.515, 7.077], [2.518, 0.001, 7.071], [5.034, 2.518, 7.176], [5.036, 5.035, 7.166], [2.518, 3.778, 7.93], [2.514, 1.256, 7.933], [0.002, 3.781, 8.096], [5.035, 1.255, 8.099], [3.698, 1.262, 8.91], [1.334, 1.262, 8.916], [3.702, 3.776, 8.909], [1.335, 3.78, 8.912], [3.342, 2.523, 9.729], [1.695, 5.034, 9.731], [1.694, 2.526, 9.73], [3.343, 5.033, 9.725], [3.742, 2.517, 11.041], [1.288, 0.006, 11.041], [1.29, 2.517, 11.041], [3.742, 0.004, 11.039], [5.033, 3.778, 12.178], [2.516, 1.26, 12.346], [5.035, 1.261, 14.448], [2.517, 3.779, 14.474], [-0.0, 3.779, 15.836], [2.517, 1.261, 15.87], [2.518, 3.78, 17.575], [0.0, 1.262, 17.575], [0.001, 3.78, 19.179], [2.519, 1.262, 19.179], [2.52, 3.782, 20.785], [0.002, 1.264, 20.785], [0.004, 3.784, 22.522], [2.522, 1.267, 22.488]]}}], "notes_on_the_results": {"notes": ["at hole barriers under 0.59 eV the Fermi level is inside r²SCAN's own valence band, whose holes may hold the barrier up", "the search could add or remove atoms at the chemical potentials given, as if from a reservoir, and the interface energy includes what that gained; had the two crystals been their only source, with pure elements left over, the same cells would give −5.67 J/m², or less if those elements reacted in turn"]}, "run_times": ["structure search with the learned potential PET-MAD, 3 runs (114 to 243 atoms): 643 to 1,364 s each on 16 vCPUs (AMD EPYC).", "r²SCAN relaxation in our DFT code (114 atoms): 291 s on 16 vCPUs (Intel Xeon).", "r²SCAN single point in our DFT code (114 atoms): 316 s on 16 vCPUs (Intel Xeon)."]}